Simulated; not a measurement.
{"formula": "TiIrPdAl", "space_group": "F-43m", "property": "relaxed structure and formation energy", "method": {"name": "r²SCAN", "program": "dft", "known_error": "On alloys and other crystals with few anions or none in our tests, it missed measured formation enthalpies by 0.05 eV per atom and volumes by 1.5% on average. Its competing phases and elements may have used any of our builds. Put on one zero, their energies agreed within 0.13 meV per atom in nine of ten, but about one magnetic run in fifty ended in another state."}, "notes": ["A learned potential took the relaxation's first steps, and DFT finished it. No distortion of lower symmetry was looked for, except any that an order of spins or orbitals brings, so the crystal may be unstable against one.", "The values with spin–orbit coupling rest on a further run, with no atom moved. All the others leave it out.", "The hull is built from a list of measured and predicted phases of these elements, in the same method. Most of those were relaxed by a learned potential and then loosely by DFT, which in a few left the potential's cell as it was.", "In our tests the cohesive energies of 22 transition metals missed by 0.4 eV per atom on average, and a compound carries its elements' errors in proportion.", "The states at the Fermi level are averaged over about 0.1 eV.", "The formation energy is relative to ω-Ti (lower in r²SCAN than its usual form), fcc Ir, fcc Pd (ferromagnetic in r²SCAN, unlike the real metal; the moments lower that metal by about 10 meV per Pd atom) and fcc Al.", "Our list of phases has no other structure of this formula, so none was compared."], "values": {"formation_energy_eV_per_atom": -0.905, "energy_above_hull_meV_per_atom": 37, "cohesive_energy_eV_per_atom": 5.78, "band_gap_eV": 0.0, "states_at_fermi_level_per_eV_per_atom": 0.58, "unenhanced_sommerfeld_coefficient_mJ_per_K2_per_mol_of_atoms": 1.38, "density_g_per_cm3": 10.62, "volume_Å3_per_atom": 14.6, "magnetic_order": "none", "formation_energy_with_spin_orbit_eV_per_atom": -0.895, "band_gap_with_spin_orbit_eV": 0.0, "states_at_fermi_level_with_spin_orbit_per_eV_per_atom": 0.59, "dimensions_of_bonding": 3, "is_polar": false, "nearest_neighbours_Å": {"Pd–Al": 2.67, "Ti–Ir": 2.67}, "neighbours": {"Ti": "4 Ir at 2.67 Å, 4 Pd at 2.67 Å and 6 Al at 3.08 Å", "Ir": "4 Ti at 2.67 Å, 4 Al at 2.67 Å and 6 Pd at 3.08 Å", "Pd": "4 Al at 2.67 Å, 4 Ti at 2.67 Å and 6 Ir at 3.08 Å", "Al": "4 Pd at 2.67 Å, 4 Ir at 2.67 Å and 6 Ti at 3.08 Å"}, "lowest_mixture_of_other_formulas": [{"formula": "PdAl", "space_group": "P2_13", "share_of_atoms": 0.5, "formation_energy_eV_per_atom": -0.926, "structure_is_from": "the Materials Project"}, {"formula": "TiIr", "space_group": "Cmmm", "share_of_atoms": 0.5, "formation_energy_eV_per_atom": -0.957, "structure_is_from": "OQMD"}], "energy_above_that_mixture_meV_per_atom": 37}, "structure": {"cell": {"a": 6.158}, "sites": [["Ti", "4a", 0, 0, 0], ["Ir", "4c", 0.25, 0.25, 0.25], ["Pd", "4d", 0.75, 0.75, 0.75], ["Al", "4b", 0.5, 0.5, 0.5]], "relaxed_in": "r²SCAN", "before_relaxation": {"source": "a calculated one from the Alexandria database", "space_group": "F-43m", "cell": {"a": 6.196}, "sites": [["Ti", "4a", 0, 0, 0], ["Ir", "4c", 0.25, 0.25, 0.25], ["Pd", "4d", 0.75, 0.75, 0.75], ["Al", "4b", 0.5, 0.5, 0.5]]}}, "notes_on_the_results": {"notes": ["No lower state came from starting with parallel or opposed spins."]}, "run_times": {"relaxation_and_ground_state": ["The learned potential PET-MAD, first guess at the structure, which DFT may not use (4 atoms): 9 s on 4 vCPUs (AMD EPYC).", "r²SCAN single point, 12 runs: from 4 s (4 atoms, 8×8×8 k-mesh, light settings) to 18 s (8 atoms, 256 k-points, spin-polarised, light settings) on 4 vCPUs, summing to 1.9 min.", "r²SCAN relaxation, 2 runs (4 atoms, 4 steps): 6 s (9×9×9 k-mesh) and 21 s (15×15×15 k-mesh) on 4 vCPUs.", "r²SCAN single point with band energies (4 atoms, 9×9×9 k-mesh, bands at 132 k-points): 7 s on 4 vCPUs (AMD EPYC).", "r²SCAN single point with density of states (4 atoms, 13×13×13 k-mesh): 9 s on 4 vCPUs (AMD EPYC).", "r²SCAN+SOC single point with density of states (4 atoms, 13×13×13 k-mesh): 6 s on 16 vCPUs (AMD EPYC).", "Together these used 13 vCPU-minutes."]}}